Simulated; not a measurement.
{"formula": "La2Ir4ZnGa3", "space_group": "P-4m2", "property": "optical response and colour of a metal", "method": {"name": "r²SCAN", "program": "dft", "known_error": "In our tests on 21 metals, its reflectance near 633 nm missed the measured one by 4 percentage points in the median, but by 19 to 28 in copper, TiN and AuAl₂, and in an earlier test by 38 in VN."}, "notes": ["The spectrum is that of independent particles, without local fields or spin–orbit coupling. The free electrons' damping isn't calculated, but taken as 0.1 eV. The transitions between bands are smeared by 0.1 eV, and their lifetimes, which would smooth peaks and dips, are left out.", "A reflectance is a flat surface's at normal incidence, and the colour is that of its mirror reflection in daylight. They and ε are means over polarisations. The film is free-standing and has that mean ε, and the sunlight is AM1.5G. The sphere is far smaller than the wavelength, and a value for a range is a mean over photon energy. The dip is the lowest clear local minimum from 390 to 750 nm, and its place is only rough.", "r²SCAN misplaces the f levels of La, so the transitions from or to them are unreliable.", "The lowest plasmon is taken as the first energy at which ε₁ rises through zero with an ε₂ under 2, or under 5 if that zero is sharp. The strongest peak of energy loss can lie far higher. Over 8 eV ε₁ often grazes zero, so the plasmon can be many eV wide, and another zero could have counted. Its energy hasn't been tested against measurement."], "values": {"unscreened_plasma_energy_of_free_electrons_eV": 3.42, "least_unscreened_plasma_energy_over_polarisations_eV": 2.88, "polarisation_of_plasmon_and_onset": "across c", "lowest_plasmon_eV": 13.79, "interband_onset_eV": null, "reflectance_percent": {"450 nm": 57, "550 nm": 54, "633 nm": 55, "650 nm": 56}, "permittivity_at_633_nm": {"ε1": 1.4, "ε2": 23}, "dip_in_reflectance": {"wavelength_nm": 600, "reflectance_percent": 53}, "interband_ε2": {"0.5 eV": 38, "0.75 eV": 32, "1 eV": 25, "1.25 eV": 26, "1.5 eV": 30, "2 eV": 22, "3 eV": 16, "5 eV": 7.0}, "colour_CIELAB": {"L*": 79, "a*": 0, "b*": -2, "C*": 2}, "sunlight_absorbed_by_an_opaque_piece_percent": 43, "daylight_through_a_10_nm_film_percent": 19, "width_of_hyperbolic_range_eV": 0.0, "absorption_of_a_small_sphere_in_water_um2_per_um3": {"400 to 700 nm": 13, "700 to 1350 nm": 4.2}, "mean_interband_ε2_from_800_to_2500_nm": 29}, "structure": {"cell": {"a": 4.292, "c": 10.227}, "sites": [["La", "2g", 0, 0.5, 0.2415], ["Ir", "1a", 0, 0, 0], ["Ir", "1b", 0.5, 0.5, 0], ["Ir", "2g", 0, 0.5, 0.6322], ["Zn", "1c", 0.5, 0.5, 0.5], ["Ga", "1d", 0, 0, 0.5], ["Ga", "2g", 0, 0.5, 0.8765]], "relaxed_in": "r²SCAN", "starting_structure": "a calculated one from the Alexandria database"}, "ground_state": {"method": "r²SCAN", "program": "dft", "energy_above_hull_meV_per_atom": 3, "magnetic_order": "none"}, "notes_on_the_results": {"notes": ["The free electrons' plasma energy is 3.42 eV (3.7 across c and 2.9 along c). The plasmon is given for light polarised across c, where the crystal conducts best. That polarisation's ε₁ first rises through zero at 0.74 eV, but with an ε₂ of 24 that is too damped to count as a plasmon. The lowest zero that is sharp, or has little loss, is the plasmon at 13.79 eV.", "Up to 8 eV, the mean ε₂ of the transitions between bands has local peaks of 30 at 1.5 eV and 6.4 at 6.2 eV. For light polarised across c, the ε₂ of the transitions between bands is already over 1 at 0.3 eV, the lowest energy that is looked at, so no onset is given. A clear window, in which it stays under 1 just above the plasmon, is looked for only where the plasmon lies under 5 eV.", "At 633 nm, depending on the polarisation, it reflects 58% across c and 49% along c, a contrast of 9 points.", "The absorption of a small sphere of it in water has no strong, clear peak between 0.5 and 5 eV, but rises to 72 μm² per μm³ by 5 eV. The sphere's plasmon needs ε₁ near −3.5 and a small ε₂.", "From 6.74 eV to 8 eV, the highest that is looked at, ε₁ is negative for one polarisation and positive for another, and that is the widest of several such stretches. But to count as hyperbolic it has to be larger in size than ε₂ in both, and no such range is 0.05 eV wide. Within that stretch it comes nearest at 7.20 eV, where ε is 1.0 + 5.0i across c and −1.0 + 4.2i along c."]}, "run_times": {"this_property": ["r²SCAN single point with independent-particle optics (10 atoms, 294 k-points, 147-point k-mesh for the optics, 174 bands, k·p interpolation between the k-points): 1.7 min on 4 vCPUs (AMD EPYC)."]}}